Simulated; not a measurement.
{"formula": "Cs2TeBr6", "space_group": "Fm-3m", "property": "the gap and the moments in a hybrid functional", "method": {"name": "a hybrid functional, starting from the crystal as relaxed in r²SCAN+rVV10", "program": "dft", "settings": {"hybrid": "B3LYP"}, "run_in": "B3LYP", "as_run": ["The DFT code calculated the crystal as relaxed in r²SCAN+rVV10, with no atom moved, in B3LYP, which has 20% exact exchange at every range, with parameters fitted to molecules."], "in_general": "Bands and any moments are made self-consistent in the hybrid from the ground state's magnetic order, with atoms held and without spin–orbit coupling. The less a crystal screens, the more exact exchange it needs. In our tests against 125 nonmagnetic solids' measured gaps, HSE06 was mostly nearer where PBE0 gave under 5 eV, which averaged 0.5 too wide. PBE0 was nearer above. Beyond 6.5 eV both fell short. The DFT code gives the levels and the moments, and our own scripts find the band edges among them."}, "notes": ["The DFT code calculated the crystal as relaxed in r²SCAN+rVV10, with no atom moved, in B3LYP, which has 20% exact exchange at every range, with parameters fitted to molecules."], "structure": {"cell": {"a": 10.866}, "sites": [["Cs", "8c", 0.25, 0.25, 0.25], ["Te", "4a", 0, 0, 0], ["Br", "24e", 0.2499, 0, 0]], "relaxed_in": "r²SCAN+rVV10", "starting_structure": "a measured one from the Crystallography Open Database"}, "values": {"band_gap_by_B3LYP_in_eV": 2.91}, "notes_on_the_results": {"notes": ["Band gap (B3LYP): 2.91 eV, indirect, from W to L. The least direct gap is 3.20 eV, at L. r²SCAN+rVV10's own gap is 2.10 eV, and its least direct gap is 2.38 eV."]}, "run_times": {"this_calculation": ["B3LYP single point with band energies (9 atoms, 3×3×3 k-mesh, bands at 3 k-points): 22 s on 16 vCPUs (AMD EPYC)."]}}